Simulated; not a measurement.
{"formula": "Zr2Ni2Pd2InAl", "space_group": "P-4m2", "property": "orbital make-up of the electronic states", "method": {"name": "r²SCAN, with Löwdin's projections of the states", "program": "our DFT code", "known_error": "In our tests on 61 crystals, our DFT code and VASP agreed within 0.05 eV on a centre and 1 point on a share nine times in ten, but another choice of orbitals often changes a share by 10 to 60% of itself, and typically moves a centre by 0.1 eV, or by 0.3 for an early metal's d and 0.7 for a metal's p."}, "notes": ["Our DFT code projects the states on free atoms' orbitals, made orthogonal by Löwdin's method, and our own script averages over energy, so counts and shares are approximate.", "A shell's centre is the mean energy of the middle 80% of its filled states, over all its element's atoms, and its marks are the means around their 10% and 90% points. Its count includes its share of the bonds, so a formally empty shell has one too.", "Energies are from the Fermi level, and states are counted down to −12 eV, or −17 for Zr 4d, In 5s, In 5p and Al 3p. A shell may have gaps between its marks, so its centre is a mean and needn't be a level. Weight in a distant band can pull a mark far out, and the centre too.", "Densities of states are of both spins, and are converged to about 5%, except beside narrow peaks and in dips. Those at the Fermi level are averaged over about 0.1 eV, so beside a steep edge they take in its tail.", "The rest of the states lies in shells that aren't named, such as most elements' outer s, or in no orbital, as between the atoms. Most metals' empty p shells aren't projected on, so their neighbours' counts and shares take in part of that weight.", "These states are calculated without spin–orbit coupling, which would split In 5p."], "values": {"filled_shells": {"Zr 4d": {"electrons_per_atom": 3.0, "centre_eV": -2.76, "lower_mark_eV": -5.6, "upper_mark_eV": -0.4}, "Ni 3d": {"electrons_per_atom": 8.9, "centre_eV": -1.83, "lower_mark_eV": -3.0, "upper_mark_eV": -0.8}, "Pd 4d": {"electrons_per_atom": 9.2, "centre_eV": -3.92, "lower_mark_eV": -5.0, "upper_mark_eV": -2.1}, "In 5s": {"electrons_per_atom": 1.1, "centre_eV": -6.56, "lower_mark_eV": -8.1, "upper_mark_eV": -2.3}, "In 5p": {"electrons_per_atom": 2.5, "centre_eV": -3.07, "lower_mark_eV": -5.6, "upper_mark_eV": -0.5}, "Al 3p": {"electrons_per_atom": 2.5, "centre_eV": -3.18, "lower_mark_eV": -5.5, "upper_mark_eV": -0.5}}, "states_at_the_fermi_level_per_eV_per_atom": 0.69, "mean_states_per_eV_per_atom_in_ranges_from_the_fermi_level": {"−1.5 to 0 eV": 0.65, "−0.3 to 0 eV": 0.65, "0 to 0.3 eV": 0.67, "0 to 1.5 eV": 0.42}, "shares_at_the_fermi_level_percent": {"Zr 4d": 34, "Ni 3d": 30, "Pd 4d": 12, "Al 3p": 8, "In 5p": 7, "the rest": 8}, "states_at_the_fermi_level_per_eV_per_atom_of_its_element": {"Zr 4d": 0.95, "Ni 3d": 0.82, "Pd 4d": 0.33, "In 5s": 0.023, "In 5p": 0.4, "Al 3p": 0.46}}, "structure": {"cell": {"a": 4.477, "c": 6.406}, "sites": [["Zr", "1a", 0, 0, 0], ["Zr", "1c", 0.5, 0.5, 0.5], ["Ni", "2g", 0, 0.5, 0.2668], ["Pd", "2g", 0, 0.5, 0.7332], ["In", "1b", 0.5, 0.5, 0], ["Al", "1d", 0, 0, 0.5]], "relaxed_in": "r²SCAN", "starting_structure": "a calculated one from the Open Quantum Materials Database"}, "ground_state": {"method": "r²SCAN", "program": "our DFT code", "energy_above_hull_meV_per_atom": 69, "magnetic_order": "none"}, "notes_on_the_results": {"notes": ["Within 1.5 eV of the Fermi level the density of states, per eV and atom and averaged over about 0.1 eV, is highest (1.38) at the lower end of that range. Within 1.5 eV of the Fermi level it is lowest (0.20) at −1.10 eV."]}, "run_times": {"this_property": ["Our DFT code, r²SCAN single point with density of states (8 atoms, 384 k-points, 2,250-point k-mesh for the density of states): 24 s on 16 vCPUs (AMD EPYC)."]}}